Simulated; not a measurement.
{"formula": "TiPt3Zn2", "space_group": "P4/mmm", "property": "electric field gradients and quadrupole couplings", "method": {"name": "r²SCAN", "program": "dft", "known_error": "These runs use the DFT code's usual PAW data, as the ground state did."}, "notes": ["The gradients are for atoms at rest. Vzz is the tensor's principal value of largest size. A coupling is the size of eQVzz/h, for the isotope's tabulated quadrupole moment Q (Stone, IAEA, INDC(NDS)-0833, 2021). A site's number counts its element's sites in the structure's order.", "Spin–orbit coupling is left out, which can move the gradients at and beside Pt. In our tests it moved some heavy elements' by next to nothing, and Bi's in Bi₂Se₃ by over half.", "The gradients are those of the magnetic state, whose order, uneven filling of the orbitals or slight distortion can give a site a gradient or an asymmetry that the structure's symmetry forbids. Where it makes a site's atoms differ, the largest is given. An NQR line leaves out the hyperfine field of that order, which would split it.", "The remaining notes are on the crystal's structure and ground state.", "r²SCAN can give a metal moments that are too large, or that the real one lacks, and can choose the wrong order."], "caution": "Some of these results are doubtful; see the notes after them.", "structure": {"cell": {"a": 2.861, "c": 10.678}, "sites": [["Ti", "1a", 0, 0, 0], ["Pt", "1d", 0.5, 0.5, 0.5], ["Pt", "2h", 0.5, 0.5, 0.1733], ["Zn", "2g", 0, 0, 0.3398]], "relaxed_in": "r²SCAN", "starting_structure": "a calculated one from the Alexandria database"}, "values": {"sites": {"Ti": {"Vzz_1e21_V_per_m2": null}, "Pt1": {"Vzz_1e21_V_per_m2": 12.3, "asymmetry": 0.0, "Vzz_axis": "along c"}, "Pt2": {"Vzz_1e21_V_per_m2": 8.89, "asymmetry": 0.0, "Vzz_axis": "along c"}, "Zn": {"Vzz_1e21_V_per_m2": -1.03, "asymmetry": 0.0, "isotope": "67Zn", "quadrupole_coupling_size_MHz": 3.03, "highest_NQR_line_MHz": 0.909}}}, "ground_state": {"method": "r²SCAN", "program": "dft", "energy_above_hull_meV_per_atom": 38, "magnetic_order": "antiferromagnetic", "kind_of_order_is_decided_in_this_method": false}, "notes_on_the_results": {"notes": ["In 10²¹ V/m², Vzz comes out as +0.23 (asymmetry 0.00) at Ti. That isn't given as a value, since it changes much with the k-points.", "By Löwdin's projections in the DFT code, Pt1's d orbitals hold 9.32 electrons, and dxy + dx²−y² − (dxz + dyz)/2 − dz² is −0.06, with z along the axis of Vzz; Pt2's d orbitals hold 9.10 electrons, and dxy + dx²−y² − (dxz + dyz)/2 − dz² is −0.06, with z along the axis of Vzz. These counts move charge from anions to cations, so they compare only between sites with like neighbours, and to about 0.03 electron. A positive imbalance makes Vzz more positive, but uneven p orbitals, which aren't counted, often outweigh it.", "The gradient at Pt1 and Pt2 is what is left of large parts that cancel.", "At Zn, a coarser mesh of k-points may change the gradient by up to a quarter, or by 0.04 × 10²¹ V/m² where it is small.", "We haven't compared a gradient at Pt1 and Pt2 with measurement, so the known error doesn't cover it.", "The remaining notes are on the crystal's structure and ground state.", "The magnetic order is undecided, since the lowest states are too close to rank with confidence."]}, "run_times": {"this_property": ["r²SCAN single point with electric field gradients (12 atoms, 1,024 k-points, spin-polarised): 2.4 min on 4 vCPUs (Intel Xeon).", "r²SCAN single point with electric field gradients on a coarser k-mesh as a check (12 atoms, 576 k-points, spin-polarised): 85 s on 4 vCPUs (Intel Xeon).", "r²SCAN single point (12 atoms, 576 k-points, spin-polarised): 26 s on 16 vCPUs (AMD EPYC).", "Together these used 22 vCPU-minutes."]}}